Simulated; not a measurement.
{"formula": "Y3Au2Zn9", "space_group": "Immm", "property": "Bader charges", "method": {"name": "r²SCAN, with Bader's analysis of the density", "program": "our DFT code", "known_error": "In our tests on over 100 crystals, our DFT code's and VASP's mean charges of an element differed by 0.01 e in the median, and by about 0.3 e at most, in perchlorates, where our DFT code's match a calculation with all the electrons."}, "notes": ["Sites are numbered by element in the order of the structure's list, and are given only where an element's atoms differ by 0.05 e or more.", "A Bader charge is not an oxidation state: in a salt it's usually smaller, and in an alloy it also counts how the atoms share the space.", "Our own script averages the atoms' charges, and gives any maximum of the density on a bond between two like atoms of a non-metal or metalloid to those atoms.", "Electrons between the atoms, as in an electride, count as an atom's unless the density has a maximum there.", "The values leave out spin–orbit coupling."], "structure": {"cell": {"a": 4.322, "b": 8.833, "c": 13.04}, "sites": [["Y", "2a", 0, 0, 0], ["Y", "4i", 0, 0, 0.3017], ["Au", "4h", 0, 0.1988, 0.5], ["Zn", "2d", 0.5, 0, 0.5], ["Zn", "8l", 0, 0.2787, 0.1356], ["Zn", "8l", 0, 0.3611, 0.3314]], "relaxed_in": "r²SCAN", "starting_structure": "a calculated one from the Alexandria database"}, "values": {"mean_charges_e": {"Y": 1.67, "Au": -1.14, "Zn": -0.3}, "charges_of_unlike_sites_e": {"Zn1": 0.06, "Zn2": -0.3, "Zn3": -0.4}, "mean_basin_volumes_Å3": {"Y": 16.0, "Au": 24.1, "Zn": 17.0}}, "ground_state": {"method": "r²SCAN", "program": "our DFT code", "energy_above_hull_meV_per_atom": 28, "magnetic_order": "none"}, "run_times": {"this_property": ["Our DFT code, r²SCAN single point with Bader charges (14 atoms, 400 k-points): 21 s on 16 vCPUs (AMD EPYC)."]}}